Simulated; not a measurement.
{"material": "amorphous C₆₅H₂₂Si₁₃ at 2.106 g/cm³", "family": "covalent amorphous films", "design": {"base": "C", "second": "Si", "second_percent": 13, "third": "H", "third_percent": 22, "fourth": null, "fourth_percent": 0, "packing": 78}, "nominal_atomic_percent": {"C": 65.0, "H": 22.0, "Si": 13.0}, "method": "One cell of this glass, which learned potentials quenched from the melt and DFT then relaxed. One cell's values scatter about the glass's. Springs hindered gas molecules from forming while it was hot, and where there is Si they also hinder any O from bonding to C or H. The density is an input. So fast a quench leaves far more dangling bonds than a real film has, and the composition may really crystallise or unmix. VASP then calculated the cells in r²SCAN+rVV10 at one k-point, without spin. A cell counts as relaxed if no force is over 0.15 eV/Å. A learned potential proposes how the ions follow a strain or a field, and directions in which it slides are pinned. That can leave one cell's modulus a fifth too high. The moduli are Voigt's averages, an upper bound. Neighbours are counted within 0.4 Å of the sum of their covalent radii but not across four-membered rings, and their means are over the atoms other than hydrogen. The mean bond length averages each kind of bond's median, and leaves out bonds to hydrogen. The formation energy is from the elements' crystals and molecules, whose runs had their own cutoff and k-meshes, with no correction. The electrons' responses are plain r²SCAN's. The spectrum is of independent electrons on a finer mesh, with the empty bands raised by HSE06's shift. The index is at 633 nm, from ε∞ in a finite field, with that spectrum's dispersion. A defect's absorption can pull a cell's index below √ε∞.", "check_against_measurements": {"summary": "Against measurements on deposited films, at their measured densities, this method's mean error, and its root-mean-square error in a change, were: Young's modulus 15% high and 31% (9 cases, and 4 with no value); index 31% high and 76% (10 cases, and 7 with no value); dielectric constant κ 4% low and 23% (13 cases, and 1 with no value). Over amorphous materials of all sorts, they were 1% high and 2% for 50 bond lengths, and 1% high and 13% for 53 coordination numbers. The index did no better than predicting no change. No formation energy or thermal conductivity was compared.", "properties": {"Young's modulus": {"bar": "missed, with an error in a change of 31%, against a bar of 22% and 143% for predicting no change", "least_change_taken_as_resolved": "37%"}, "dielectric constant κ": {"bar": "missed, with an error in a change of 23%, against a bar of 15% and 40% for predicting no change", "least_change_taken_as_resolved": "27%"}, "mean bond length": {"bar": "missed, with an error in a change of 2.7% among films, against a bar of 2% and 22% for predicting no change", "least_change_taken_as_resolved": "4%"}, "mean coordination number": {"bar": "missed, with an error in a change of 13% (15% among films), against a bar of 10% and 69% for predicting no change", "least_change_taken_as_resolved": "17%"}}, "failed": {"refractive index": "an error in a change of 76%, against a bar of 3.5% and 18% for predicting no change"}}, "atoms_in_the_cell": {"C": 76, "H": 26, "Si": 15}, "density_g_per_cm3": 2.106, "youngs_modulus_gpa": 160.176, "mean_coordination": 3.341, "mean_bond_length_angstrom": 1.644, "formation_energy_ev_per_atom": 0.305, "pressure_gpa": -0.573, "bulk_modulus_gpa": 101.455, "shear_modulus_gpa": 64.751, "hse06_gap_between_levels_at_gamma_ev": 0.578, "failures": ["It gave no response to a field. Its gap in r²SCAN is under 0.25 eV, which is too narrow for a finite field."], "structure_from_the_learned_potential": {"cubic_cell_side_angstrom": 10.236, "positions_angstrom": {"C": [[8.699, 3.742, 10.21], [4.926, 1.609, 7.543], [5.592, 1.426, 1.429], [7.113, 0.927, 8.394], [4.415, 2.375, 1.42], [9.456, 0.576, 8.535], [5.391, 6.755, 4.765], [8.894, 8.775, 5.035], [3.532, 6.71, 6.284], [6.763, 2.314, 1.435], [9.371, 0.941, 5.746], [5.446, 7.717, 2.586], [4.835, 6.276, 5.951], [8.172, 0.054, 8.281], [4.316, 9.974, 4.626], [4.223, 3.699, 2.352], [2.356, 4.128, 6.657], [4.849, 4.034, 6.753], [5.902, 3.171, 4.243], [2.68, 7.09, 5.218], [0.649, 1.847, 10.014], [4.611, 7.224, 3.733], [3.571, 4.006, 5.997], [8.327, 5.013, 6.297], [7.051, 0.894, 4.594], [5.345, 2.931, 7.553], [3.177, 7.246, 3.901], [3.588, 4.019, 4.553], [3.341, 8.724, 9.705], [6.417, 3.257, 8.469], [8.224, 1.602, 5.17], [6.447, 3.567, 1.062], [0.23, 1.812, 6.175], [4.692, 3.807, 3.726], [6.458, 4.563, 9.144], [1.368, 9.947, 8.994], [0.887, 8.19, 2.856], [7.009, 5.136, 5.56], [6.857, 6.529, 4.75], [1.178, 3.989, 5.894], [4.597, 1.157, 4.414], [5.701, 0.533, 8.196], [1.483, 1.338, 6.135], [0.292, 9.991, 8.143], [1.216, 7.229, 5.635], [1.192, 4.021, 4.482], [7.336, 4.452, 0.212], [9.664, 1.704, 9.313], [3.7, 9.865, 0.34], [10.02, 4.032, 0.638], [0.158, 0.297, 2.743], [2.781, 0.821, 0.37], [0.011, 3.305, 6.546], [5.814, 1.725, 4.378], [3.066, 2.009, 1.048], [2.092, 3.013, 1.329], [8.917, 3.812, 6.104], [2.377, 4.088, 3.786], [2.249, 8.846, 8.877], [7.35, 2.287, 8.759], [2.038, 7.898, 7.823], [1.582, 0.777, 9.909], [0.208, 9.241, 6.933], [8.588, 2.624, 9.439], [1.099, 9.598, 3.168], [8.072, 2.977, 5.311], [6.968, 3.766, 4.857], [1.117, 8.144, 6.82], [4.975, 3.776, 1.037], [2.709, 4.056, 2.304], [9.578, 9.771, 5.884], [5.61, 5.175, 6.401], [0.846, 2.947, 0.655], [2.284, 7.431, 2.672], [3.045, 6.793, 7.702], [9.375, 10.073, 1.931]], "H": [[0.272, 1.338, 3.023], [3.894, 9.552, 1.378], [3.728, 1.781, 4.265], [1.679, 0.332, 5.81], [8.611, 0.465, 1.518], [0.954, 6.226, 6.016], [9.573, 6.208, 3.985], [7.773, 1.961, 1.525], [5.063, 7.36, 1.627], [3.656, 9.799, 5.484], [7.317, 0.421, 3.635], [4.04, 1.333, 6.993], [3.778, 9.571, 3.769], [8.465, 9.257, 4.161], [9.879, 4.487, 1.625], [2.321, 1.95, 6.405], [6.807, 0.062, 5.262], [0.108, 3.404, 7.633], [6.762, 5.385, 8.489], [8.76, 5.811, 6.887], [5.535, 0.696, 2.241], [5.199, 9.36, 4.752], [5.413, 8.811, 2.545], [2.827, 8.11, 2.005], [0.245, 3.889, 3.965], [1.974, 9.913, 3.713]], "Si": [[8.158, 8.4, 8.231], [0.861, 5.499, 10.037], [10.162, 7.52, 4.348], [5.615, 8.885, 7.483], [4.37, 7.332, 9.06], [7.634, 6.238, 0.732], [5.486, 0.107, 10.136], [4.512, 4.973, 9.833], [9.508, 8.294, 1.738], [7.269, 7.068, 2.853], [6.466, 8.133, 9.828], [7.483, 7.949, 6.01], [2.551, 4.984, 8.361], [2.522, 5.863, 1.441], [9.473, 7.187, 9.911]]}}, "structure_relaxed_by_dft": {"cubic_cell_side_angstrom": 10.236, "positions_angstrom": {"C": [[8.72, 3.715, 0.02], [4.946, 1.589, 7.515], [5.621, 1.337, 1.246], [7.153, 0.902, 8.368], [4.48, 2.278, 1.134], [9.493, 0.551, 8.578], [5.36, 6.757, 4.777], [8.899, 8.801, 5.052], [3.516, 6.691, 6.315], [6.786, 2.23, 1.312], [9.365, 0.947, 5.745], [5.432, 7.758, 2.618], [4.809, 6.255, 5.948], [8.213, 0.035, 8.285], [4.273, 10.038, 4.543], [4.243, 4.014, 2.412], [2.327, 4.107, 6.698], [4.855, 4.021, 6.752], [5.919, 3.23, 4.191], [2.664, 7.079, 5.252], [0.678, 1.819, 10.084], [4.588, 7.26, 3.756], [3.549, 4.015, 6.025], [8.306, 5.007, 6.349], [7.055, 0.931, 4.514], [5.381, 2.901, 7.51], [3.152, 7.255, 3.928], [3.552, 4.023, 4.601], [3.308, 8.628, 9.806], [6.463, 3.237, 8.441], [8.231, 1.617, 5.158], [6.472, 3.52, 1.096], [0.231, 1.831, 6.168], [4.682, 3.882, 3.712], [6.482, 4.528, 9.168], [1.389, 9.911, 9.049], [0.845, 8.194, 2.912], [6.997, 5.146, 5.594], [6.845, 6.541, 4.786], [1.157, 3.985, 5.923], [4.595, 1.209, 4.281], [5.736, 0.494, 8.151], [1.481, 1.367, 6.01], [0.335, 9.991, 8.169], [1.21, 7.217, 5.689], [1.162, 4.037, 4.514], [7.356, 4.425, 0.25], [9.702, 1.682, 9.369], [3.693, 9.785, 0.405], [10.044, 4.017, 0.696], [0.135, 0.324, 2.704], [2.771, 0.723, 0.499], [10.225, 3.306, 6.577], [5.821, 1.774, 4.288], [3.125, 1.975, 1.099], [2.15, 3.033, 1.374], [8.908, 3.816, 6.119], [2.362, 4.111, 3.827], [2.237, 8.788, 8.941], [7.391, 2.275, 8.744], [2.033, 7.868, 7.87], [1.587, 0.72, 10.007], [0.233, 9.247, 6.958], [8.62, 2.614, 9.459], [1.082, 9.628, 3.135], [8.084, 2.993, 5.293], [6.967, 3.793, 4.85], [1.131, 8.155, 6.855], [4.961, 3.71, 1.125], [2.716, 4.148, 2.332], [9.593, 9.79, 5.897], [5.607, 5.161, 6.401], [0.901, 2.948, 0.718], [2.254, 7.457, 2.706], [3.026, 6.741, 7.738], [9.316, 10.069, 1.961]], "H": [[0.269, 1.378, 2.943], [3.993, 9.497, 1.426], [3.733, 1.821, 4.043], [1.633, 0.36, 5.656], [8.521, 0.447, 1.576], [0.934, 6.23, 6.099], [9.546, 6.208, 4.038], [7.799, 1.876, 1.299], [5.056, 7.436, 1.636], [3.535, 9.919, 5.347], [7.363, 0.51, 3.541], [4.039, 1.313, 6.989], [3.808, 9.593, 3.657], [8.509, 9.277, 4.152], [9.879, 4.448, 1.691], [2.358, 1.949, 6.226], [6.78, 0.066, 5.129], [0.077, 3.411, 7.664], [6.771, 5.391, 8.549], [8.7, 5.788, 6.993], [5.493, 0.656, 2.102], [5.131, 9.419, 4.791], [5.457, 8.855, 2.605], [2.788, 8.17, 2.067], [0.215, 3.911, 3.993], [2.002, 9.954, 3.599]], "Si": [[8.177, 8.357, 8.214], [0.836, 5.503, 10.057], [10.157, 7.516, 4.411], [5.56, 8.897, 7.414], [4.372, 7.289, 9.102], [7.643, 6.218, 0.779], [5.49, 10.211, 10.057], [4.567, 4.905, 9.811], [9.416, 8.265, 1.809], [7.259, 7.064, 2.884], [6.486, 8.04, 9.843], [7.457, 7.991, 5.985], [2.537, 4.953, 8.404], [2.449, 5.932, 1.464], [9.474, 7.22, 9.934]]}}, "run_times": ["melt and quenches on learned NEPs in LAMMPS, and an anneal on PET-MAD-S 1.6, 6 runs (117 to 120 atoms): 5,573 to 6,009 s each on 4 vCPUs (AMD EPYC).", "r²SCAN+rVV10 relaxation in VASP, 5 runs (117 to 120 atoms): 386 to 684 s each on 16 vCPUs (AMD EPYC, Intel Xeon).", "a step, with no result, 4 runs: 47 to 3,603 s each on 16 vCPUs (AMD EPYC, Intel Xeon).", "r²SCAN+rVV10 elastic constants in VASP, 5 runs (117 to 120 atoms): 621 to 948 s each on 16 vCPUs (AMD EPYC, Intel Xeon).", "HSE06 levels in VASP, 4 runs (117 to 120 atoms): 79 to 207 s each on 16 vCPUs (AMD EPYC).", "r²SCAN optical spectrum in VASP, 4 runs (117 to 120 atoms): 260 to 521 s each on 16 vCPUs (AMD EPYC)."]}